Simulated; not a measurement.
{"formula": "Mn4Co3Pt", "space_group": "Pmmm", "property": "electric field gradients and quadrupole couplings", "method": {"name": "r²SCAN", "program": "dft", "known_error": "These runs use the DFT code's usual PAW data, as the ground state did."}, "notes": ["The gradients are for atoms at rest. Vzz is the tensor's principal value of largest size. A coupling is the size of eQVzz/h, for the isotope's tabulated quadrupole moment Q (Stone, IAEA, INDC(NDS)-0833, 2021). A site's number counts its element's sites in the structure's order.", "Spin–orbit coupling is left out, which can move the gradients at and beside Pt. In our tests it moved some heavy elements' by next to nothing, and Bi's in Bi₂Se₃ by over half.", "We haven't compared a gradient at Pt with measurement, so the known error doesn't cover it.", "The gradients are those of the magnetic state, whose order, uneven filling of the orbitals or slight distortion can give a site a gradient or an asymmetry that the structure's symmetry forbids. Where it makes a site's atoms differ, the largest is given. An NQR line leaves out the hyperfine field of that order, which would split it.", "The remaining notes are on the crystal's structure and ground state.", "r²SCAN puts the magnetic metals Cr, Fe and Co too low in energy beside many of their compounds, so one that has been made can seem unstable, most of all where that element is among its competing phases.", "r²SCAN can give a metal moments that are too large, or that the real one lacks, and can choose the wrong order.", "r²SCAN's large moments on Mn made several metals' volumes over 5% too large in our tests."], "caution": "Some of these results are doubtful; see the notes after them.", "structure": {"cell": {"a": 2.916, "b": 4.15, "c": 8.231}, "sites": [["Mn", "1a", 0, 0, 0], ["Mn", "1c", 0, 0, 0.5], ["Mn", "2r", 0, 0.5, 0.2345], ["Co", "1f", 0.5, 0.5, 0], ["Co", "2s", 0.5, 0, 0.2473], ["Pt", "1h", 0.5, 0.5, 0.5]], "relaxed_in": "r²SCAN", "starting_structure": "a calculated one from the Alexandria database"}, "values": {"sites": {"Mn1": {"Vzz_1e21_V_per_m2": 0.64, "asymmetry": 0.54, "isotope": "55Mn", "quadrupole_coupling_size_MHz": 5.12, "highest_NQR_line_MHz": 1.46}, "Mn2": {"Vzz_1e21_V_per_m2": 0.94, "asymmetry": 0.2, "isotope": "55Mn", "quadrupole_coupling_size_MHz": 7.51, "highest_NQR_line_MHz": 2.24}, "Mn3": {"Vzz_1e21_V_per_m2": 0.38, "asymmetry": 0.99, "isotope": "55Mn", "quadrupole_coupling_size_MHz": 3.0, "highest_NQR_line_MHz": 0.794}, "Co1": {"Vzz_1e21_V_per_m2": -1.94, "asymmetry": 0.21, "isotope": "59Co", "quadrupole_coupling_size_MHz": 19.7, "highest_NQR_line_MHz": 4.21}, "Co2": {"Vzz_1e21_V_per_m2": -1.8, "asymmetry": 0.29, "isotope": "59Co", "quadrupole_coupling_size_MHz": 18.2, "highest_NQR_line_MHz": 3.87}, "Pt": {"Vzz_1e21_V_per_m2": 16.0, "asymmetry": 0.15, "Vzz_axis": "along a"}}}, "ground_state": {"method": "r²SCAN", "program": "dft", "energy_above_hull_meV_per_atom": 85, "magnetic_order": "ferromagnetic"}, "notes_on_the_results": {"notes": ["By Löwdin's projections in the DFT code, Pt's d orbitals hold 9.01 electrons, and dxy + dx²−y² − (dxz + dyz)/2 − dz² is +0.03, with z along the axis of Vzz. These counts move charge from anions to cations, so they compare only between sites with like neighbours, and to about 0.03 electron. A positive imbalance makes Vzz more positive, but uneven p orbitals, which aren't counted, often outweigh it.", "The gradient at Pt is what is left of large parts that cancel.", "At Mn1, Mn2, Mn3, Co1 and Co2, a coarser mesh of k-points may change the gradient by up to a quarter, or by 0.04 × 10²¹ V/m² where it is small.", "Where the asymmetry is near 1, Vzz's sign and axis say little."]}, "run_times": {"this_property": ["r²SCAN single point with electric field gradients (8 atoms, 3,920 k-points, spin-polarised): 80 s on 16 vCPUs (Intel Xeon).", "r²SCAN single point with electric field gradients on a coarser k-mesh as a check (8 atoms, 1,872 k-points, spin-polarised): 2.6 min on 16 vCPUs (Intel Xeon).", "r²SCAN single point (8 atoms, 864 k-points, spin-polarised): 41 s on 16 vCPUs (AMD EPYC).", "Together these used 73 vCPU-minutes."]}}